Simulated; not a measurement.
{"formula": "CaCo(AsO4)F", "space_group": "C2/c", "property": "relaxed structure and formation energy", "method": {"name": "r²SCAN+U (U = 2.3 eV on Co)", "program": "dft", "known_error": "On oxides and halides with a U in our tests, it missed measured formation enthalpies by 0.03 eV per atom and volumes by 1% on average. Its competing phases and elements may have used any of our builds. Put on one zero, their energies agreed within 0.13 meV per atom in nine of ten, but about one magnetic run in fifty ended in another state."}, "notes": ["A learned potential took the relaxation's first steps, and DFT finished it. No distortion of lower symmetry was looked for, except any that an order of spins or orbitals brings, so the crystal may be unstable against one.", "The hull is built from a list of measured and predicted phases of these elements, in the same method. Most of those were relaxed by a learned potential and then loosely by DFT, which in a few left the potential's cell as it was.", "The energies of the metals with a U, and of O₂, F₂ and Cl₂, each have a shift that is fitted to measured formation enthalpies.", "In our tests on fluorides of Cr and Co, the method favoured the metal's higher valence by about 0.2 eV per metal atom, which bears on the energy above the hull.", "A label such as O1 counts that element's sites, in the structure's order.", "Our list of phases has no other structure of this formula, so none was compared.", "Its gap is called direct or indirect in the zone of the magnetic cell, which is twice as large as the crystal's primitive cell and folds its bands.", "In our tests on oxides, the gap in r²SCAN with a U missed measured ones by 0.5 eV on average, and was about as often too wide as too narrow.", "r²SCAN+U can choose the wrong magnetic order, or give one to a crystal that really has none."], "caution": "Some of these results are doubtful; see the notes after them.", "values": {"formation_energy_eV_per_atom": -2.287, "energy_above_hull_meV_per_atom": 0, "band_gap_eV": 3.53, "gap_is_direct": true, "least_direct_gap_eV": 3.53, "density_g_per_cm3": 4.31, "volume_Å3_per_atom": 12.36, "magnetic_order": "antiferromagnetic", "kind_of_order_is_decided_in_this_method": true, "net_moment_μB_per_formula_unit": 0.0, "dimensions_of_bonding": 3, "is_polar": false, "nearest_neighbours_Å": {"As–O": 1.7, "Co–F": 1.97, "Ca–F": 2.21}, "neighbours": {"Ca": "1 F at 2.21 Å and 8 O (6 at 2.40 to 2.69 and 2 at 3.15 Å)", "Co": "2 F at 1.97 Å and 4 O (2 at 2.09 and 2 at 2.15 Å) [CoF₂O₄ octahedron, angles 82 to 98°]", "As": "4 O at 1.70 Å [AsO₄ tetrahedron, angles 103 to 114°]", "O1": "1 As at 1.70 Å, 1 Co at 2.15 Å and 2 Ca at 2.40 and 2.69 Å", "O2": "1 As at 1.70 Å, 1 Co at 2.09 Å (As–O–Co 134°) and 2 Ca at 2.44 and 3.15 Å", "F": "2 Co at 1.97 Å (130° apart) and 1 Ca at 2.21 Å"}, "shortest_distances_of_other_pairs_Å": {"Ca–As": 3.11, "Ca–Co": 3.42, "Co–Co": 3.57}, "lowest_mixture_of_other_formulas": [{"formula": "Co3(AsO4)2", "space_group": "P2_1/c", "share_of_atoms": 0.542, "formation_energy_eV_per_atom": -1.437, "structure_is_from": "the Materials Project"}, {"formula": "Ca5(AsO4)3F", "space_group": "P-1", "share_of_atoms": 0.292, "formation_energy_eV_per_atom": -2.734, "structure_is_from": "the Materials Project"}, {"formula": "CaF2", "space_group": "Fm-3m", "share_of_atoms": 0.167, "formation_energy_eV_per_atom": -4.259, "structure_is_from": "the Materials Project"}], "energy_above_that_mixture_meV_per_atom": -1}, "structure": {"cell": {"a": 6.726, "b": 9.038, "c": 7.147, "beta": 114.42}, "sites": [["Ca", "4e", 0, 0.3366, 0.25], ["Co", "4a", 0, 0, 0], ["As", "4e", 0, 0.6808, 0.25], ["O", "8f", 0.116, 0.2157, 0.6241], ["O", "8f", 0.1771, 0.4367, 0.9254], ["F", "4e", 0, 0.0918, 0.25]], "relaxed_in": "r²SCAN+U (U = 2.3 eV on Co)", "before_relaxation": {"source": "a calculated one from the Open Quantum Materials Database", "space_group": "C2/c", "cell": {"a": 6.656, "b": 8.998, "c": 7.05, "beta": 114.18}, "sites": [["Ca", "4e", 0, 0.3383, 0.25], ["Co", "4a", 0, 0, 0], ["As", "4e", 0, 0.6808, 0.25], ["O", "8f", 0.1197, 0.2141, 0.6207], ["O", "8f", 0.1777, 0.4381, 0.9336], ["F", "4e", 0, 0.0935, 0.25]]}}, "notes_on_the_results": {"notes": ["Through its 8 O and 1 F, Ca shares edges with 4 Ca, 4 Co and 3 As, and corners with 2 Co and 2 As. Through its 4 O and 2 F, Co shares edges with 4 Ca, and corners with 2 Ca, 2 Co (Co–F–Co 130°) and 4 As. Through its 4 O, As shares edges with 3 Ca, and corners with 2 Ca and 4 Co.", "The formation energy is relative to fcc Ca, Co's fitted energy, black As (not its usual form), O₂'s fitted energy and F₂'s fitted energy.", "Occupations of the d shells' natural orbitals, out of 1 for each spin, with U = 2.3 eV on Co: Co, majority 1.00 × 3, 0.99 × 2 and minority 1.00, 0.99, 0.11, 0.09, 0.03.", "The electrons with a U may settle in several states, and this is the lowest that a search found in this cell."]}, "run_times": {"relaxation_and_ground_state": ["The learned potential PET-OMat, first guess at the structure, which DFT may not use (16 atoms): 10 s on 4 vCPUs (AMD EPYC).", "r²SCAN+U single point, 9 runs: from 9 s (16 atoms, 48 k-points, light settings) to 29 s (16 atoms, 48 k-points, spin-polarised) on 4 vCPUs (AMD EPYC), summing to 2.9 min.", "r²SCAN+U single point, 10 runs (spin-polarised): from 7 s (16 atoms, 48 k-points, light settings) to 43 s (32 atoms, 96 k-points) on 16 vCPUs (AMD EPYC), summing to 2.8 min.", "r²SCAN+U search for the lowest filling of the orbitals, 2 runs (spin-polarised, light settings): 39 s (32 atoms, 8 k-points) and 3.0 min (16 atoms, 18 k-points) on 4 vCPUs (AMD EPYC).", "r²SCAN+U relaxation (16 atoms, 48 k-points, spin-polarised, 6 steps): 16 s on 16 vCPUs (AMD EPYC).", "r²SCAN+U single point with band energies, 2 runs (32 atoms, 96 k-points, spin-polarised): 37 s (bands at 10 k-points) and 57 s (bands at 70 k-points) on 16 vCPUs (AMD EPYC).", "Together these used 1.7 vCPU-hours."]}}